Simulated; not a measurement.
{"formula": "CsCN3O6", "space_group": "P2_1/c", "property": "orbital make-up of the electronic states", "method": {"name": "r²SCAN, with Löwdin's projections of the states", "program": "our DFT code", "known_error": "In our tests on 61 crystals, our DFT code and VASP agreed within 0.05 eV on a centre and 1 point on a share nine times in ten, but another choice of orbitals often changes a share by 10 to 60% of itself, and typically moves a centre by 0.1 eV, or by 0.3 for an early metal's d and 0.7 for a metal's p."}, "notes": ["Our DFT code projects the states on free atoms' orbitals, made orthogonal by Löwdin's method, and our own script averages over energy, so counts and shares are approximate.", "A shell's centre is the mean energy of the middle 80% of its filled states, over all its element's atoms, and its marks are the means around their 10% and 90% points. Its count includes its share of the bonds, so a formally empty shell has one too.", "What a shell has below the lowest energy that is counted, as in the 2s bands of N, O and F, is left out, so its count can be short.", "Energies are from the valence-band top, and states are counted down to −12 eV, or −17 for Cs 5p. A shell may have gaps between its marks, so its centre is a mean and needn't be a level. Weight in a distant band can pull a mark far out, and the centre too.", "The shares of the highest filled and the lowest empty state are means over any states that are degenerate with them. Those within 0.3 eV can differ, since a flatter band nearby can outweigh that state.", "The rest of the states lies in shells that aren't named, such as most elements' outer s, or in no orbital, as between the atoms. Most metals' empty p shells aren't projected on, so their neighbours' counts and shares take in part of that weight.", "The empty d shell of Cs isn't projected on, so the other atoms' shares take in part of that weight.", "These states are calculated without spin–orbit coupling, which would split Cs 5p.", "The remaining notes are on the crystal's structure and ground state.", "The gap in r²SCAN is typically 20 to 30% too narrow, by our tests."], "values": {"filled_shells": {"Cs 5p": {"electrons_per_atom": 6.0, "centre_eV": -5.77, "lower_mark_eV": -6.5, "upper_mark_eV": -5.6}, "C 2p": {"electrons_per_atom": 1.9, "centre_eV": -2.59, "lower_mark_eV": -8.5, "upper_mark_eV": -0.1}, "N 2p": {"electrons_per_atom": 1.8, "centre_eV": -7.55, "lower_mark_eV": -8.6, "upper_mark_eV": -6.6}, "O 2p": {"electrons_per_atom": 4.4, "centre_eV": -3.18, "lower_mark_eV": -8.0, "upper_mark_eV": -0.8}}, "shares_within_0.3_eV_of_the_valence_band_top_percent": {"O 2p": 69, "C 2p": 27, "N 2p": 2, "the rest": 1}, "shares_within_0.3_eV_of_the_conduction_band_bottom_percent": {"O 2p": 58, "N 2p": 37, "the rest": 4}, "shares_of_the_highest_filled_state_percent": {"O 2p": 66, "C 2p": 30, "N 2p": 2, "the rest": 2}, "shares_of_the_lowest_empty_state_percent": {"O 2p": 58, "N 2p": 36, "C 2p": 1, "the rest": 5}}, "structure": {"cell": {"a": 8.147, "b": 8.396, "c": 11.494, "beta": 124.97}, "sites": [["Cs", "4e", 0.1216, 0.1204, 0.3842], ["C", "4e", 0.4, 0.6006, 0.6213], ["N", "4e", 0.2766, 0.5173, 0.6522], ["N", "4e", 0.3178, 0.7207, 0.519], ["N", "4e", 0.4021, 0.0487, 0.8107], ["O", "4e", 0.1332, 0.7394, 0.4463], ["O", "4e", 0.1526, 0.5926, 0.6586], ["O", "4e", 0.301, 0.1275, 0.1714], ["O", "4e", 0.3101, 0.0731, 0.865], ["O", "4e", 0.3242, 0.5204, 0.1951], ["O", "4e", 0.4289, 0.6958, 1.0034]], "relaxed_in": "r²SCAN", "starting_structure": "a measured one from the Crystallography Open Database"}, "ground_state": {"method": "r²SCAN", "program": "our DFT code", "energy_above_hull_meV_per_atom": 473, "magnetic_order": "none"}, "notes_on_the_results": {"notes": ["The highest energy at which Cs 5p holds most of the states is −5.59 eV, and the next band begins 2.75 eV above that."]}, "run_times": {"this_property": ["Our DFT code, r²SCAN single point with density of states (44 atoms, 3×3×3 k-mesh, 294-point k-mesh for the density of states): 92 s on 16 vCPUs (AMD EPYC)."]}}